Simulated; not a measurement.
{"material": "amorphous Al₀.₆Ga₀.₄O₁.₅ on monolayer MoS₂", "family": "amorphous insulators on monolayer channels", "design": {"channel": "MoS2", "host": "Al", "guest": "Ga", "share": 0.4, "nitrogen": 0}, "what": "one cell of amorphous Al₀.₆Ga₀.₄O₁.₅", "formula": "Al30Ga20O75", "method": "Quenched from the melt with the learned potential PET-MAD, which also gave the vibrations, and relaxed with its cell in r²SCAN (our DFT code). The gap with vibrations is from one snapshot, so its difference from the gap at rest is noisy. A gap is at Γ. It passes over one filled level for every 20 anions, and up to as many empty ones that are spread over fewer than ten atoms. The optical permittivity is from r²SCAN in VASP.", "check_against_measurements": {"summary": "This method failed its check, against 20 barriers for holes by photoemission on MoS₂ and WS₂ of one or more layers. A change of insulator was 1.31 eV off (root mean square), where 0.5 was allowed and predicting no change gives 1.28. The values were 1.0 eV off, and the worst, one each of TiO₂ and ZnO, 2.5 eV. Three changes of channel on silica were 0.95 eV off, against 0.57. Six conduction edges by internal photoemission were from 0.4 eV too low to 1.4 eV too high. These figures are from before hydrogen was tethered to the anions in the melt. The channel's gap, which the barrier for electrons subtracts, is unchecked, as are the density, the permittivity and the bonds.", "properties": {}}, "caveats": ["By our own rule, a cell is partly crystallised if its cations' strongest Bragg peak is over half a perfect crystal's. Glassy ones have 0.15 to 0.4 of it, and some lie between.", "The hybrid's gaps of these glasses can miss those of real films by about 2 eV either way. Silica's is 9.9 eV against a measured 8.9 (Afanas'ev and Stesmans, 2000)."], "quench_ps": 13.8, "partly_crystallised": false, "density_g_cm3": 3.479, "optical_permittivity_zz": 2.727, "gap_ev": {"r2scan": 3.351, "hse06": 4.488, "dielectric_dependent_pbe0": 6.415, "dielectric_dependent_pbe0_with_vibrations": 6.367}, "cations": {"Al": {"anions_around": 4.533, "median_bond_angstrom": 1.808}, "Ga": {"anions_around": 4.2, "median_bond_angstrom": 1.866}}, "largest_force_left_ev_angstrom": 0.026, "structure_from_learned_potential": {"lattice_angstrom": [[11.767, 0.0, 0.0], [0.0, 11.767, 0.0], [0.0, 0.0, 11.767]], "sites_fractional": [["O", 0.4078, 0.2846, 0.7946], ["O", 0.1581, 0.1741, 0.3123], ["O", 0.7041, 0.3837, 0.5148], ["O", 0.2636, 0.3615, 0.6478], ["Al", 0.6854, 0.1052, 0.4163], ["Ga", 0.7625, 0.9256, 0.0838], ["Al", 0.2135, 0.889, 0.5356], ["Al", 0.4982, 0.1968, 0.0178], ["O", 0.1447, 0.4179, 0.307], ["O", 0.8635, 0.2548, 0.6787], ["Ga", 0.7529, 0.3648, 0.362], ["Ga", 0.6223, 0.6997, 0.5318], ["Ga", 0.2467, 0.2967, 0.2908], ["O", 0.1191, 0.0979, 0.0949], ["O", 0.3999, 0.2807, 0.3296], ["O", 0.939, 0.075, 0.4684], ["O", 0.7302, 0.2042, 0.3131], ["Al", 0.5232, 0.1955, 0.7627], ["Al", 0.597, 0.5903, 0.7697], ["Al", 0.9646, 0.234, 0.8015], ["O", 0.732, 0.6515, 0.8153], ["Ga", 0.1407, 0.0541, 0.7047], ["Al", 0.2518, 0.2818, 0.7915], ["Al", 0.367, 0.7215, 0.6829], ["O", 0.6396, 0.5714, 0.6226], ["Al", 0.2694, 0.8458, 0.0315], ["Al", 0.3705, 0.6528, 0.9056], ["Al", 0.3611, 0.7092, 0.4494], ["O", 0.1088, 0.9786, 0.3338], ["O", 0.1032, 0.7894, 0.4929], ["O", 0.7367, 0.1494, 0.5462], ["O", 0.9944, 0.1063, 0.7136], ["O", 0.7298, 0.8777, 0.2283], ["Al", 0.4635, 0.4089, 0.8593], ["O", 0.2471, 0.1254, 0.7876], ["Ga", 0.349, 0.9026, 0.2824], ["O", 0.8761, 0.8129, 0.8131], ["O", 0.3151, 0.8555, 0.4309], ["Al", 0.1975, 0.8277, 0.8154], ["Ga", 0.7489, 0.1387, 0.9314], ["O", 0.3374, 0.0613, 0.2633], ["O", 0.0322, 0.1828, 0.9304], ["O", 0.3037, 0.9082, 0.8954], ["Al", 0.1866, 0.0493, 0.2209], ["Al", 0.7888, 0.7506, 0.9154], ["Ga", 0.8161, 0.8916, 0.5183], ["Al", 0.5756, 0.4333, 0.588], ["O", 0.0043, 0.546, 0.1561], ["Ga", 0.3362, 0.6108, 0.1722], ["O", 0.2419, 0.9022, 0.1648], ["O", 0.4782, 0.6851, 0.7956], ["O", 0.3535, 0.7178, 0.0439], ["O", 0.274, 0.8454, 0.6664], ["O", 0.2977, 0.6256, 0.5701], ["O", 0.7203, 0.3108, 0.0842], ["O", 0.8862, 0.8108, 0.398], ["O", 0.0364, 0.7645, 0.2226], ["O", 0.6504, 0.7364, 0.3843], ["Al", 0.3646, 0.0434, 0.8549], ["O", 0.968, 0.6484, 0.6617], ["Ga", 0.4863, 0.4197, 0.3145], ["Al", 0.1443, 0.2405, 0.0267], ["Ga", 0.6016, 0.9039, 0.3274], ["O", 0.4718, 0.7366, 0.5548], ["O", 0.0735, 0.2786, 0.4956], ["O", 0.0894, 0.3067, 0.7512], ["O", 0.1342, 0.8053, 0.9731], ["Al", 0.8736, 0.5818, 0.0928], ["O", 0.4698, 0.4795, 0.7056], ["O", 0.0406, 0.3427, 0.0825], ["O", 0.4631, 0.3395, 0.001], ["O", 0.4856, 0.8508, 0.2492], ["O", 0.1705, 0.0329, 0.5521], ["O", 0.8975, 0.7037, 0.0125], ["Ga", 0.8903, 0.315, 0.0564], ["O", 0.8327, 0.2801, 0.8978], ["O", 0.2337, 0.3235, 0.9341], ["O", 0.4725, 0.0601, 0.7542], ["Al", 0.9774, 0.6349, 0.2692], ["Al", 0.3291, 0.4064, 0.0441], ["O", 0.2658, 0.6928, 0.8065], ["O", 0.8783, 0.1682, 0.1135], ["Al", 0.7339, 0.2789, 0.614], ["O", 0.0082, 0.587, 0.3988], ["O", 0.0861, 0.9187, 0.7696], ["O", 0.8304, 0.6448, 0.2274], ["O", 0.9016, 0.3882, 0.353], ["Ga", 0.3515, 0.4774, 0.5958], ["Al", 0.7058, 0.1851, 0.1644], ["Al", 0.0325, 0.4199, 0.4143], ["O", 0.6353, 0.434, 0.2951], ["Ga", 0.0354, 0.8499, 0.3581], ["Al", 0.7735, 0.7576, 0.3046], ["Al", 0.8836, 0.1162, 0.599], ["Al", 0.4573, 0.148, 0.2766], ["O", 0.2482, 0.3036, 0.1348], ["O", 0.8468, 0.9734, 0.645], ["O", 0.9292, 0.9377, 0.0795], ["Ga", 0.0814, 0.1223, 0.4382], ["Al", 0.1173, 0.3554, 0.6152], ["O", 0.3321, 0.6625, 0.3152], ["O", 0.7049, 0.958, 0.4361], ["Al", 0.9746, 0.0808, 0.034], ["O", 0.8327, 0.472, 0.0089], ["O", 0.3752, 0.509, 0.927], ["O", 0.6077, 0.1995, 0.8956], ["O", 0.227, 0.5235, 0.0956], ["O", 0.464, 0.4519, 0.4821], ["Al", 0.1166, 0.4464, 0.158], ["Ga", 0.7104, 0.3899, 0.9498], ["O", 0.4147, 0.4758, 0.1863], ["O", 0.7459, 0.7724, 0.5957], ["O", 0.8665, 0.0432, 0.8967], ["Ga", 0.9282, 0.955, 0.7797], ["O", 0.5457, 0.1842, 0.1616], ["O", 0.6001, 0.295, 0.6758], ["Ga", 0.0113, 0.8043, 0.0662], ["Ga", 0.8364, 0.7041, 0.7026], ["Ga", 0.0547, 0.6383, 0.5389], ["O", 0.5492, 0.0681, 0.3627], ["O", 0.0898, 0.4827, 0.5488], ["O", 0.397, 0.0987, 0.9861], ["O", 0.6955, 0.829, 0.9893], ["O", 0.6084, 0.4657, 0.8639], ["O", 0.6979, 0.0664, 0.0652]]}, "structure_after_r2scan": {"lattice_angstrom": [[11.685, -0.216, 0.043], [-0.216, 11.985, 0.161], [0.043, 0.161, 11.607]], "sites_fractional": [["O", 0.4119, 0.2871, 0.7952], ["O", 0.1487, 0.1712, 0.3094], ["O", 0.7116, 0.3878, 0.5115], ["O", 0.2683, 0.3618, 0.6416], ["Al", 0.6666, 0.109, 0.427], ["Ga", 0.764, 0.9255, 0.0764], ["Al", 0.212, 0.8869, 0.5342], ["Al", 0.4927, 0.1998, 0.026], ["O", 0.1402, 0.4172, 0.3049], ["O", 0.8688, 0.2534, 0.6772], ["Ga", 0.75, 0.3587, 0.3557], ["Ga", 0.6239, 0.7058, 0.5341], ["Ga", 0.236, 0.2971, 0.2934], ["O", 0.1207, 0.0999, 0.0951], ["O", 0.3884, 0.2921, 0.3315], ["O", 0.9319, 0.0578, 0.475], ["O", 0.729, 0.1987, 0.3167], ["Al", 0.5279, 0.2026, 0.7675], ["Al", 0.5945, 0.5885, 0.7681], ["Al", 0.9667, 0.2312, 0.8011], ["O", 0.7268, 0.6563, 0.8126], ["Ga", 0.1408, 0.0532, 0.7047], ["Al", 0.2547, 0.2802, 0.789], ["Al", 0.3663, 0.724, 0.6841], ["O", 0.6458, 0.5752, 0.6192], ["Al", 0.2735, 0.8461, 0.0334], ["Al", 0.3702, 0.6527, 0.907], ["Al", 0.3609, 0.7121, 0.4496], ["O", 0.1053, 0.9741, 0.3341], ["O", 0.1036, 0.7813, 0.4943], ["O", 0.7369, 0.1535, 0.5489], ["O", 0.9942, 0.1039, 0.7134], ["O", 0.7406, 0.8585, 0.2191], ["Al", 0.4646, 0.4096, 0.8619], ["O", 0.2502, 0.1263, 0.784], ["Ga", 0.3547, 0.9163, 0.2839], ["O", 0.8822, 0.8105, 0.8091], ["O", 0.314, 0.8536, 0.4281], ["Al", 0.1978, 0.8294, 0.8168], ["Ga", 0.7507, 0.1405, 0.9431], ["O", 0.3325, 0.0688, 0.2718], ["O", 0.0356, 0.1805, 0.9284], ["O", 0.3065, 0.9109, 0.8946], ["Al", 0.186, 0.0495, 0.2213], ["Al", 0.7861, 0.7514, 0.9118], ["Ga", 0.8207, 0.9125, 0.5092], ["Al", 0.5845, 0.4365, 0.5864], ["O", 0.0073, 0.5445, 0.1474], ["Ga", 0.3392, 0.6119, 0.172], ["O", 0.2477, 0.9075, 0.1646], ["O", 0.4777, 0.6835, 0.7918], ["O", 0.3562, 0.7204, 0.0439], ["O", 0.2746, 0.8442, 0.6649], ["O", 0.3002, 0.6248, 0.5733], ["O", 0.7211, 0.2995, 0.0861], ["O", 0.8852, 0.8144, 0.3978], ["O", 0.0383, 0.7604, 0.2207], ["O", 0.6517, 0.7297, 0.3789], ["Al", 0.3657, 0.0476, 0.8563], ["O", 0.956, 0.6351, 0.6588], ["Ga", 0.4846, 0.4242, 0.314], ["Al", 0.1452, 0.2424, 0.0254], ["Ga", 0.6174, 0.8788, 0.32], ["O", 0.4739, 0.7431, 0.5524], ["O", 0.0693, 0.2698, 0.4942], ["O", 0.0951, 0.3009, 0.7493], ["O", 0.1369, 0.8025, 0.9754], ["Al", 0.8725, 0.5764, 0.0896], ["O", 0.4757, 0.481, 0.7061], ["O", 0.0403, 0.3412, 0.0781], ["O", 0.4624, 0.3403, 0.0067], ["O", 0.4923, 0.8779, 0.241], ["O", 0.1677, 0.0267, 0.5505], ["O", 0.891, 0.7034, 0.0134], ["Ga", 0.8891, 0.3115, 0.0574], ["O", 0.8374, 0.2794, 0.8972], ["O", 0.2369, 0.3261, 0.9307], ["O", 0.4792, 0.0679, 0.7596], ["Al", 0.9842, 0.6269, 0.2632], ["Al", 0.3327, 0.4109, 0.0481], ["O", 0.2648, 0.6965, 0.811], ["O", 0.8767, 0.1615, 0.1066], ["Al", 0.7397, 0.2824, 0.6124], ["O", 0.01, 0.5824, 0.3968], ["O", 0.0859, 0.9195, 0.773], ["O", 0.8347, 0.6331, 0.23], ["O", 0.9004, 0.3843, 0.3427], ["Ga", 0.3586, 0.4812, 0.5949], ["Al", 0.6969, 0.177, 0.171], ["Al", 0.0275, 0.4159, 0.4125], ["O", 0.6342, 0.4251, 0.286], ["Ga", 0.0378, 0.8407, 0.3573], ["Al", 0.7839, 0.7456, 0.3039], ["Al", 0.8787, 0.1164, 0.6033], ["Al", 0.4492, 0.1612, 0.2965], ["O", 0.2439, 0.3091, 0.1356], ["O", 0.8298, 0.9785, 0.6526], ["O", 0.9331, 0.9356, 0.0755], ["Ga", 0.0767, 0.112, 0.438], ["Al", 0.1206, 0.3484, 0.6102], ["O", 0.3418, 0.661, 0.3161], ["O", 0.6966, 0.9648, 0.4244], ["Al", 0.977, 0.0794, 0.0333], ["O", 0.8296, 0.4666, 0.0101], ["O", 0.3821, 0.5112, 0.9282], ["O", 0.6103, 0.2081, 0.9049], ["O", 0.2302, 0.5242, 0.0935], ["O", 0.4719, 0.4575, 0.4807], ["Al", 0.1157, 0.4448, 0.1527], ["Ga", 0.7081, 0.3811, 0.9488], ["O", 0.4197, 0.4828, 0.182], ["O", 0.7497, 0.7831, 0.5879], ["O", 0.8598, 0.0429, 0.899], ["Ga", 0.9221, 0.9571, 0.7814], ["O", 0.5387, 0.1807, 0.1717], ["O", 0.608, 0.3025, 0.6787], ["Ga", 0.0088, 0.8041, 0.0635], ["Ga", 0.8345, 0.7087, 0.6961], ["Ga", 0.0509, 0.6282, 0.5406], ["O", 0.5233, 0.1092, 0.4096], ["O", 0.0826, 0.4735, 0.5489], ["O", 0.3905, 0.1041, 0.9884], ["O", 0.6958, 0.8351, 0.9779], ["O", 0.6118, 0.4642, 0.8647], ["O", 0.69, 0.0594, 0.0747]]}, "run_times": ["r²SCAN and HSE06 on the channel in our DFT code, 2 runs (3 to 12 atoms): 8 to 30 s each on 16 vCPUs (AMD EPYC, Intel Xeon).", "melt, quench and vibrations of the glass with PET-MAD, 6 runs (125 atoms): 2,132 to 4,314 s each on 4 vCPUs (AMD EPYC).", "r²SCAN relaxation of the glass in our DFT code, 6 runs (125 atoms): 94 to 353 s each on 16 vCPUs (AMD EPYC, Intel Xeon).", "levels of the glass in our DFT code, once with HSE06 and twice with dielectric-dependent PBE0, 6 runs (125 atoms): 272 to 484 s each on 16 vCPUs (AMD EPYC, Intel Xeon).", "melt and quench of the film with PET-MAD, 16 runs (147 atoms): 997 to 3,388 s each on 4 vCPUs (AMD EPYC, Intel Xeon).", "relaxation of the sheet on the film with PET-MAD and D3, 16 runs (183 atoms): 475 to 765 s each on 4 vCPUs (AMD EPYC).", "r²SCAN+rVV10 relaxation of the stack in our DFT code, 16 runs (183 atoms): 52 to 253 s each on 16 vCPUs (AMD EPYC, Intel Xeon)."]}